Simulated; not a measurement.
{"formula": "La3Pd7Cu2", "space_group": "R-3m", "property": "relaxed structure and formation energy", "method": {"name": "r²SCAN", "program": "dft", "known_error": "On alloys and other crystals with few anions or none in our tests, it missed measured formation enthalpies by 0.05 eV per atom and volumes by 1.5% on average. Its competing phases and elements may have used any of our builds. Put on one zero, their energies agreed within 0.13 meV per atom in nine of ten, but about one magnetic run in fifty ended in another state."}, "notes": ["A learned potential took the relaxation's first steps, and DFT finished it. No distortion of lower symmetry was looked for, except any that an order of spins or orbitals brings, so the crystal may be unstable against one.", "The hull is built from a list of measured and predicted phases of these elements, in the same method. Most of those were relaxed by a learned potential and then loosely by DFT, which in a few left the potential's cell as it was.", "In our tests the cohesive energies of 22 transition metals missed by 0.4 eV per atom on average, and a compound carries its elements' errors in proportion.", "The states at the Fermi level are averaged over about 0.1 eV.", "A label such as La1 counts that element's sites, in the structure's order.", "The formation energy is relative to double hcp La, fcc Pd (ferromagnetic in r²SCAN, unlike the real metal; the moments lower that metal by about 10 meV per Pd atom) and fcc Cu.", "Our list of phases has no other structure of this formula, so none was compared."], "values": {"formation_energy_eV_per_atom": -0.684, "energy_above_hull_meV_per_atom": 37, "cohesive_energy_eV_per_atom": 4.71, "band_gap_eV": 0.0, "states_at_fermi_level_per_eV_per_atom": 0.51, "unenhanced_sommerfeld_coefficient_mJ_per_K2_per_mol_of_atoms": 1.2, "density_g_per_cm3": 9.58, "volume_Å3_per_atom": 18.62, "magnetic_order": "none", "dimensions_of_bonding": 3, "is_polar": false, "nearest_neighbours_Å": {"Pd–Cu": 2.59, "Pd–Pd": 2.72, "La–Pd": 3.13, "La–Cu": 3.15}, "neighbours": {"La1": "6 Cu at 3.15 Å, 12 Pd at 3.42 Å and 2 La at 3.59 Å", "La2": "12 Pd (6 at 3.13, 3 at 3.24 and 3 at 3.38 Å) and 4 La (3 at 3.48 and 1 at 3.59 Å)", "Pd1": "6 Pd at 2.76 Å and 6 La at 3.24 Å [icosahedron]", "Pd2": "2 Cu at 2.59 and 2.60 Å, 5 Pd (2 at 2.72, 2 at 2.74 and 1 at 2.76 Å) and 5 La (2 at 3.13, 1 at 3.38 and 2 at 3.42 Å) [icosahedron]", "Cu": "6 Pd (3 at 2.59 and 3 at 2.60 Å), 3 La at 3.15 Å and 3 Cu at 3.15 Å"}, "lowest_mixture_of_other_formulas": [{"formula": "La4Pd12Cu", "space_group": "Im-3m", "share_of_atoms": 0.482, "formation_energy_eV_per_atom": -0.788, "structure_is_by_analogy": true}, {"formula": "LaPd2Cu3", "space_group": "Cmmm", "share_of_atoms": 0.277, "formation_energy_eV_per_atom": -0.465, "structure_is_by_analogy": true}, {"formula": "La3Pd5", "space_group": "Fdd2", "share_of_atoms": 0.241, "formation_energy_eV_per_atom": -0.879, "structure_is_by_analogy": true}], "energy_above_that_mixture_meV_per_atom": 37}, "structure": {"cell": {"a": 5.46, "c": 25.967}, "sites": [["La", "3a", 0, 0, 0], ["La", "6c", 0, 0, 0.1384], ["Pd", "3b", 0, 0, 0.5], ["Pd", "18h", 0.1658, 0.8342, 0.2539], ["Cu", "6c", 0, 0, 0.3334]], "relaxed_in": "r²SCAN", "before_relaxation": {"source": "a calculated one from the Alexandria database", "space_group": "R-3m", "cell": {"a": 5.507, "c": 26.187}, "sites": [["La", "3a", 0, 0, 0], ["La", "6c", 0, 0, 0.1384], ["Pd", "3b", 0, 0, 0.5], ["Pd", "18h", 0.1656, 0.8344, 0.2535], ["Cu", "6c", 0, 0, 0.3335]]}}, "notes_on_the_results": {"notes": ["The relaxed crystal is itself among the listed phases, one from Alexandria.", "No lower state came from starting with parallel or opposed spins."]}, "run_times": {"relaxation_and_ground_state": ["The learned potential PET-MAD, first guess at the structure, which DFT may not use (12 atoms): 10 s on 4 vCPUs (AMD EPYC).", "r²SCAN single point, 9 runs (12 atoms): from 12 s (200 k-points, light settings) to 33 s (196 k-points, spin-polarised, light settings) on 4 vCPUs (AMD EPYC), summing to 3.3 min.", "r²SCAN single point, 3 runs (24 atoms, spin-polarised, light settings): from 17 s (98 k-points) to 26 s (100 k-points) on 16 vCPUs (AMD EPYC), summing to 61 s.", "r²SCAN relaxation (12 atoms, 196 k-points, 5 steps): 11 s on 16 vCPUs (AMD EPYC).", "r²SCAN single point with band energies (12 atoms, 196 k-points, bands at 98 k-points): 11 s on 16 vCPUs (AMD EPYC).", "Together these used 36 vCPU-minutes."]}}